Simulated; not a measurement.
{"formula": "BiAuS2", "space_group": "R-3m", "property": "phonon spectrum", "method": {"name": "harmonic phonons by finite displacements in r²SCAN+rVV10", "program": "Our DFT code for the forces and phonopy 4.13 for the interpolation, with our own scripts for the force constants and sums", "known_error": "In our tests of r²SCAN, 11 of 136 crystals with a measured structure had an imaginary mode, and in 7 crystals whose lowest mode was at 20i to 73i cm⁻¹, VASP's lay within 9 cm⁻¹ of it."}, "notes": ["The force constants are from frozen waves at 8 distinct wavevectors, on a superlattice that is at least 16 Å across.", "The LO–TO splitting is from Born charges and ε∞ found by perturbation theory in our DFT code with r²SCAN.", "The zone's boundary is listed only where a wave doubles the cell.", "The dispersion's lines are in the reciprocal axes of the conventional cell, and run from Γ up to the wave that doubles the primitive cell. A point with * is interpolated, which is least sure for the lowest branches, and can make a real mode imaginary. At ζ = 0 the longitudinal modes have their shift for that direction.", "A negative frequency is an imaginary one.", "Wavevectors q are in the reciprocal axes of the conventional cell.", "The vibrations are calculated without spin–orbit coupling, which can shift them with such heavy atoms.", "The remaining notes are on the crystal's structure and ground state.", "Without spin–orbit coupling, the gap in r²SCAN+rVV10 of a compound of Pb, Bi or Po can be far wider than the real one, as it is in PbTe and Bi₂Te₃.", "With spin–orbit coupling a gap in r²SCAN+rVV10 is usually too narrow, so it needn't be nearer the real one than the gap without."], "caution": "Some of these results are doubtful; see the notes after them.", "structure": {"cell": {"a": 4.165, "c": 22.36}, "sites": [["Bi", "3a", 0, 0, 0], ["Au", "3b", 0, 0, 0.5], ["S", "6c", 0, 0, 0.3987]], "relaxed_in": "r²SCAN+rVV10", "starting_structure": "a calculated one from the Alexandria database"}, "values": {"has_imaginary_modes": true, "most_imaginary_frequency_cm-1": -11, "most_imaginary_at": "q = (0, 1/2, 1)", "highest_frequency_cm-1": 398, "optical_frequencies_at_gamma_cm-1": [41, 41, 128, 176, 176, 209, 209, 372, 398], "frequencies_at_zone_boundary_cm-1": {"q = (0, 1/2, 1)": [-11, 25, 33, 39, 58, 129, 154, 166, 204, 226, 362, 385], "q = (0, 0, 3/2)": [-10, -10, 50, 50, 97, 98, 143, 143, 223, 223, 388, 390], "q = (1/2, 0, 1/2)": [32, 36, 37, 44, 89, 108, 127, 128, 221, 237, 373, 378]}, "dispersion_cm-1": {"(ζ, 0, 0)": {"ζ = 0": [0, 0, 0, 41, 62, 128, 176, 209, 209, 242, 372, 398], "ζ = 3/8*": [24, 27, 40, 40, 86, 117, 137, 147, 216, 237, 369, 384], "ζ = 3/4": [22, 27, 48, 57, 84, 102, 141, 178, 218, 225, 376, 385], "ζ = 9/8*": [25, 28, 43, 50, 71, 113, 158, 183, 212, 215, 381, 391], "ζ = 3/2": [-11, 25, 33, 39, 58, 129, 154, 166, 204, 226, 362, 385]}, "(ζ, ζ, 0)": {"ζ = 0": [0, 0, 0, 41, 62, 128, 176, 209, 209, 242, 372, 398], "ζ = 1/6*": [18, 33, 39, 42, 92, 106, 154, 193, 193, 236, 369, 387], "ζ = 1/4": [19, 39, 41, 54, 97, 101, 114, 195, 199, 234, 368, 380], "ζ = 1/3*": [13, 37, 38, 58, 92, 102, 116, 198, 202, 232, 365, 378], "ζ = 1/2": [-11, 25, 33, 39, 58, 129, 154, 166, 204, 226, 362, 385]}, "(0, 0, ζ)": {"ζ = 0": [0, 0, 0, 41, 41, 134, 176, 176, 209, 209, 383, 398], "ζ = 3/8*": [7, 7, 28, 41, 41, 132, 170, 170, 212, 212, 384, 397], "ζ = 3/4*": [8, 8, 44, 44, 54, 125, 158, 158, 218, 218, 385, 395], "ζ = 9/8*": [-6, -6, 48, 48, 78, 113, 147, 147, 221, 221, 386, 392], "ζ = 3/2": [-10, -10, 50, 50, 97, 98, 143, 143, 223, 223, 388, 390]}}, "density_of_states": {"bin_width_cm-1": 20, "percent_of_modes": [5, 16, 12, 4, 4, 8, 4, 5, 5, 4, 9, 8, 0, 0, 0, 0, 0, 0, 9, 7], "percent_imaginary": 0.6}, "mean_frequency_cm-1": null, "zero_point_energy_meV_per_atom": null, "vibrational_entropy_J_per_K_mol_atoms": null, "isochoric_heat_capacity_J_per_K_mol_atoms": null}, "ground_state": {"method": "r²SCAN+rVV10", "program": "our DFT code", "energy_above_hull_meV_per_atom": 91, "magnetic_order": "none"}, "notes_on_the_results": {"notes": ["There are imaginary modes at 3 of the 8 wavevectors that were calculated. The lowest calculated mode is 11i cm⁻¹ at q = (0, 1/2, 1). It has 89% of its kinetic energy on Au, and moves the atoms mostly perpendicular to c. Au moves furthest. So the crystal would probably distort at 0 K, unless zero-point motion prevents it. Heat can make such a structure stable, which harmonic phonons can't show.", "The optical frequencies at Γ are without the shift of the longitudinal modes, which takes none above the highest.", "The sums over the modes don't count as values, since they need every mode to be real. With every imaginary mode, which is 0.6% of all, taken as a real one of the same size, the sums over the zone give a mean frequency of 153 cm⁻¹, a zero-point energy of 28.5 meV per atom, and at 298 K an entropy of 43.3 and a heat capacity of 23.3 J/(K·mol of atoms). The lowest gap in the spectrum runs from 242 to 362 cm⁻¹.", "The remaining notes are on the crystal's structure and ground state.", "Another structure of this formula, one built by analogy with a form of AgBiS₂, in space group P3_221, lies 36 meV per atom below the crystal."]}, "run_times": {"this_property": ["Our DFT code, r²SCAN+rVV10 single point, 7 runs (4 atoms, 256 k-points): 7 to 50 s each on 4 vCPUs (Intel Xeon), summing to 2.3 min.", "Our DFT code, r²SCAN+rVV10 single point, 27 runs: from 6 s (8 atoms, 128 k-points) to 50 s (16 atoms, 64 k-points) on 16 vCPUs (Intel Xeon), summing to 7.7 min.", "Our DFT code, r²SCAN DFPT permittivity and Born charges with their ground state (4 atoms, 196 k-points, further k-points of its own for the field's response): 44 s on 4 vCPUs (Intel Xeon).", "phonopy, phonon spectrum and thermal properties from given force constants (4 atoms): 2 s on 4 vCPUs (AMD EPYC).", "phonopy, phonon density of states from given force constants (4 atoms): 3 s on 4 vCPUs (AMD EPYC).", "phonopy, phonon dispersion from given force constants (4 atoms): 2 s on 4 vCPUs (AMD EPYC).", "Together these used 2.3 vCPU-hours."]}}